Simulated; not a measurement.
{"material": "amorphous B₀.₉Hf₀.₁O₁.₅₅ on GaN", "family": "amorphous insulators on GaN and silicon carbide", "design": {"channel": "GaN", "host": "B", "guest": "Hf", "share": 0.1, "nitrogen": 0}, "what": "one cell of amorphous B₀.₉Hf₀.₁O₁.₅₅", "formula": "Hf5B44O76", "method": "Quenched from the melt with the learned potential PET-MAD, which also gave the vibrations, and relaxed with its cell in r²SCAN (our DFT code). The gap with vibrations is from one snapshot, so its difference from the gap at rest is noisy. A gap is at Γ. It passes over one filled level for every 20 anions, and up to as many empty ones that are spread over fewer than ten atoms. The optical permittivity is from r²SCAN in VASP.", "check_against_measurements": {"summary": "Barriers for holes were compared with 18 photoemission values from three groups, mostly of simple oxides on GaN. A change of insulator within one group's values was 0.63 eV off, against 1.03 eV for predicting no change, but among the metal oxides alone it was hardly better than predicting no change. Barriers for electrons failed the same check (1.6 eV off, no better than no change), and oxynitrides, the interface's own dipole and the other properties are unchecked.", "properties": {"barrier for holes": {"bar": "missed, with an error in a change of 0.63 eV, where 0.5 was allowed and predicting no change gives 1.03", "least_change_taken_as_resolved": "0.65 eV"}}, "failed": {"barrier for electrons": "an error in a change of 1.63 eV, against a bar of 0.50 and 1.60 for predicting no change"}}, "caveats": ["The hybrid's gaps of these glasses can miss those of real films by about 2 eV either way. Silica's is 9.9 eV against a measured 8.9 (Afanas'ev and Stesmans, 2000), and MgO's barriers on GaN are 2.3 eV for holes and 0.1 for electrons, against a measured 1.2 and 2.8 (Supardan and colleagues, 2019)."], "caution": "Some of these results are doubtful; see the notes after them.", "quench_ps": 13.8, "partly_crystallised": false, "density_g_cm3": 2.421, "optical_permittivity_zz": 2.206, "gap_ev": {"r2scan": 6.287, "hse06": 7.471, "dielectric_dependent_pbe0": 10.403, "dielectric_dependent_pbe0_with_vibrations": 9.73}, "cations": {"B": {"anions_around": 3.023, "median_bond_angstrom": 1.366}, "Hf": {"anions_around": 5.8, "median_bond_angstrom": 2.004}}, "largest_force_left_ev_angstrom": 0.092, "structure_from_learned_potential": {"lattice_angstrom": [[12.06, 0.0, 0.0], [0.0, 12.06, 0.0], [0.0, 0.0, 12.06]], "sites_fractional": [["O", 0.7418, 0.2495, 0.8211], ["O", 0.4533, 0.5742, 0.9648], ["O", 0.5258, 0.4326, 0.2033], ["O", 0.9534, 0.121, 0.5802], ["O", 0.275, 0.0547, 0.7001], ["O", 0.6693, 0.154, 0.0725], ["O", 0.3415, 0.8288, 0.7812], ["B", 0.8156, 0.7614, 0.7481], ["O", 0.3106, 0.6998, 0.9256], ["O", 0.5403, 0.1498, 0.6703], ["O", 0.1323, 0.5892, 0.4218], ["O", 0.6729, 0.0718, 0.5485], ["O", 0.0834, 0.1876, 0.9912], ["O", 0.0073, 0.9356, 0.5491], ["B", 0.8734, 0.4466, 0.1771], ["O", 0.4086, 0.1352, 0.4535], ["B", 0.3084, 0.94, 0.0256], ["B", 0.2978, 0.8046, 0.8849], ["Hf", 0.6466, 0.4884, 0.3025], ["B", 0.481, 0.8233, 0.5527], ["O", 0.7359, 0.5099, 0.7856], ["B", 0.1959, 0.5413, 0.3427], ["B", 0.6607, 0.4415, 0.7345], ["B", 0.5069, 0.9718, 0.0385], ["B", 0.5573, 0.3327, 0.165], ["Hf", 0.3741, 0.5806, 0.6169], ["B", 0.0074, 0.2977, 0.207], ["O", 0.958, 0.0374, 0.9739], ["O", 0.9521, 0.2505, 0.4321], ["B", 0.633, 0.2768, 0.8445], ["B", 0.0208, 0.6888, 0.9478], ["B", 0.8488, 0.0076, 0.9594], ["O", 0.6495, 0.4541, 0.6218], ["O", 0.093, 0.6432, 0.0202], ["B", 0.6356, 0.7642, 0.8323], ["Hf", 0.3473, 0.1667, 0.1256], ["B", 0.6506, 0.3718, 0.5431], ["O", 0.918, 0.2109, 0.8892], ["O", 0.9027, 0.3116, 0.61], ["O", 0.1971, 0.4281, 0.3325], ["B", 0.7533, 0.0313, 0.2704], ["O", 0.5256, 0.7898, 0.8276], ["B", 0.0583, 0.8386, 0.5738], ["O", 0.3962, 0.5953, 0.7795], ["Hf", 0.4087, 0.0805, 0.6041], ["O", 0.7541, 0.5814, 0.0466], ["B", 0.7112, 0.9408, 0.0875], ["O", 0.5951, 0.3714, 0.7933], ["O", 0.6446, 0.401, 0.4353], ["O", 0.1813, 0.1765, 0.8253], ["B", 0.5641, 0.1801, 0.0213], ["B", 0.1996, 0.3548, 0.2468], ["O", 0.7824, 0.0671, 0.8881], ["B", 0.83, 0.5489, 0.7341], ["B", 0.307, 0.5801, 0.1742], ["O", 0.2715, 0.0261, 0.0852], ["O", 0.0553, 0.7551, 0.8646], ["O", 0.0965, 0.429, 0.8931], ["O", 0.2431, 0.4017, 0.77], ["B", 0.5331, 0.6688, 0.4321], ["O", 0.584, 0.0899, 0.3699], ["O", 0.2719, 0.2397, 0.9918], ["B", 0.3031, 0.3537, 0.6854], ["B", 0.2502, 0.1555, 0.7399], ["O", 0.237, 0.6534, 0.573], ["O", 0.2592, 0.5035, 0.1054], ["O", 0.6787, 0.7088, 0.9209], ["O", 0.2691, 0.275, 0.2271], ["B", 0.4708, 0.1126, 0.3611], ["B", 0.9581, 0.3807, 0.6795], ["O", 0.5665, 0.2201, 0.9128], ["O", 0.4688, 0.5933, 0.4854], ["O", 0.4278, 0.1124, 0.2594], ["O", 0.4565, 0.93, 0.5688], ["O", 0.3583, 0.4169, 0.6133], ["B", 0.385, 0.621, 0.8873], ["O", 0.6609, 0.2975, 0.2048], ["O", 0.7063, 0.7934, 0.7497], ["B", 0.9958, 0.1707, 0.3634], ["O", 0.9158, 0.4805, 0.7099], ["B", 0.7033, 0.1955, 0.1706], ["O", 0.9046, 0.3376, 0.1863], ["O", 0.247, 0.8848, 0.9473], ["B", 0.6263, 0.1634, 0.5993], ["O", 0.0727, 0.8082, 0.6825], ["O", 0.3061, 0.2386, 0.6774], ["O", 0.7221, 0.9497, 0.2004], ["B", 0.1839, 0.2014, 0.9375], ["O", 0.5823, 0.6505, 0.0877], ["B", 0.9361, 0.2268, 0.5427], ["O", 0.8059, 0.9273, 0.0255], ["O", 0.9278, 0.5073, 0.0886], ["B", 0.1328, 0.395, 0.7914], ["O", 0.4016, 0.6353, 0.1504], ["O", 0.4184, 0.9029, 0.036], ["B", 0.8634, 0.5866, 0.0283], ["O", 0.4613, 0.7503, 0.6426], ["O", 0.5239, 0.7809, 0.4579], ["O", 0.028, 0.201, 0.2589], ["O", 0.6673, 0.264, 0.5708], ["O", 0.6069, 0.6356, 0.3539], ["O", 0.0645, 0.3559, 0.7096], ["O", 0.9096, 0.6583, 0.956], ["O", 0.0156, 0.0657, 0.4007], ["B", 0.9888, 0.1437, 0.9482], ["B", 0.9913, 0.0386, 0.5094], ["O", 0.0935, 0.7671, 0.4933], ["B", 0.475, 0.6203, 0.0666], ["B", 0.007, 0.8004, 0.7724], ["O", 0.2579, 0.6066, 0.2739], ["B", 0.6704, 0.0579, 0.4365], ["O", 0.7753, 0.139, 0.2368], ["O", 0.8973, 0.8351, 0.7726], ["O", 0.8008, 0.4941, 0.243], ["B", 0.1555, 0.6715, 0.4979], ["O", 0.4869, 0.0849, 0.0312], ["O", 0.4994, 0.2661, 0.0936], ["Hf", 0.1121, 0.4848, 0.0417], ["B", 0.4425, 0.7904, 0.7511], ["B", 0.6678, 0.649, 0.0141], ["O", 0.0971, 0.3655, 0.176], ["O", 0.7595, 0.0115, 0.3831], ["B", 0.8126, 0.174, 0.8646], ["O", 0.8487, 0.6582, 0.7139], ["O", 0.6102, 0.9272, 0.04]]}, "structure_after_r2scan": {"lattice_angstrom": [[12.016, 0.891, 0.397], [0.891, 12.312, 0.033], [0.397, 0.033, 12.057]], "sites_fractional": [["O", 0.7404, 0.3078, 0.8696], ["O", 0.4284, 0.5359, 0.9623], ["O", 0.4757, 0.4144, 0.2494], ["O", 0.9715, 0.1428, 0.604], ["O", 0.3516, 0.0775, 0.728], ["O", 0.6479, 0.169, 0.0511], ["O", 0.3522, 0.8351, 0.8019], ["B", 0.8243, 0.7512, 0.7995], ["O", 0.3208, 0.7063, 0.9422], ["O", 0.5837, 0.1452, 0.6252], ["O", 0.1086, 0.5939, 0.452], ["O", 0.7289, 0.0962, 0.4832], ["O", 0.1145, 0.1558, 0.9241], ["O", 0.0302, 0.9556, 0.5946], ["B", 0.858, 0.414, 0.1463], ["O", 0.3646, 0.1093, 0.4475], ["B", 0.3209, 0.9631, 0.0199], ["B", 0.3095, 0.8115, 0.9062], ["Hf", 0.62, 0.4723, 0.288], ["B", 0.4915, 0.822, 0.5494], ["O", 0.7202, 0.5326, 0.7685], ["B", 0.1681, 0.5316, 0.37], ["B", 0.6646, 0.4604, 0.716], ["B", 0.5103, 0.0129, 0.9857], ["B", 0.5187, 0.3313, 0.1831], ["Hf", 0.3812, 0.5894, 0.617], ["B", 0.9943, 0.2756, 0.2147], ["O", 0.9753, 0.0416, 0.9206], ["O", 0.9636, 0.254, 0.4425], ["B", 0.6264, 0.3237, 0.8536], ["B", 0.0253, 0.6552, 0.9615], ["B", 0.8624, 0.0353, 0.9188], ["O", 0.6721, 0.4615, 0.6026], ["O", 0.0898, 0.5983, 0.0349], ["B", 0.6214, 0.746, 0.863], ["Hf", 0.336, 0.1786, 0.1416], ["B", 0.6759, 0.3745, 0.5311], ["O", 0.9277, 0.2344, 0.895], ["O", 0.9219, 0.336, 0.6186], ["O", 0.1548, 0.4239, 0.3626], ["B", 0.7195, 0.0119, 0.2247], ["O", 0.5522, 0.7796, 0.7817], ["B", 0.0644, 0.8472, 0.6091], ["O", 0.3999, 0.6048, 0.7796], ["Hf", 0.4488, 0.0847, 0.5859], ["O", 0.7467, 0.5687, 0.0134], ["B", 0.7099, 0.9664, 0.0267], ["O", 0.5946, 0.3993, 0.7737], ["O", 0.6552, 0.3952, 0.4237], ["O", 0.2757, 0.2261, 0.8525], ["B", 0.5424, 0.2129, 0.0083], ["B", 0.1645, 0.3464, 0.2825], ["O", 0.794, 0.115, 0.8647], ["B", 0.827, 0.5558, 0.7463], ["B", 0.2857, 0.5419, 0.1955], ["O", 0.2809, 0.0469, 0.09], ["O", 0.0663, 0.7217, 0.8835], ["O", 0.1148, 0.4204, 0.8928], ["O", 0.2494, 0.4245, 0.7421], ["B", 0.5337, 0.6676, 0.4191], ["O", 0.554, 0.0938, 0.4128], ["O", 0.2094, 0.2677, 0.0363], ["B", 0.3308, 0.3694, 0.6696], ["B", 0.3199, 0.183, 0.7537], ["O", 0.2334, 0.6484, 0.5755], ["O", 0.2438, 0.4621, 0.1404], ["O", 0.5842, 0.6844, 0.95], ["O", 0.2432, 0.2607, 0.2653], ["B", 0.4472, 0.1031, 0.365], ["B", 0.9737, 0.3863, 0.696], ["O", 0.5474, 0.2744, 0.9103], ["O", 0.4756, 0.5991, 0.4805], ["O", 0.439, 0.1104, 0.2548], ["O", 0.4964, 0.927, 0.5741], ["O", 0.3935, 0.4269, 0.6032], ["B", 0.3816, 0.6147, 0.8906], ["O", 0.6333, 0.2949, 0.1973], ["O", 0.7253, 0.7759, 0.8597], ["B", 0.0009, 0.1621, 0.3786], ["O", 0.9189, 0.4777, 0.748], ["B", 0.6788, 0.1936, 0.1515], ["O", 0.9009, 0.3044, 0.1581], ["O", 0.2575, 0.8934, 0.9765], ["B", 0.6715, 0.1713, 0.561], ["O", 0.0868, 0.8106, 0.7143], ["O", 0.3474, 0.2546, 0.6673], ["O", 0.6947, 0.951, 0.1399], ["B", 0.1978, 0.2159, 0.9374], ["O", 0.5648, 0.5555, 0.0902], ["B", 0.9522, 0.2441, 0.5562], ["O", 0.8182, 0.9605, 0.9837], ["O", 0.9194, 0.4744, 0.0682], ["B", 0.1485, 0.3989, 0.7854], ["O", 0.3736, 0.5913, 0.1528], ["O", 0.4357, 0.9411, 0.9892], ["B", 0.8584, 0.5655, 0.0146], ["O", 0.4428, 0.7589, 0.6325], ["O", 0.5309, 0.776, 0.4503], ["O", 0.0161, 0.1779, 0.2667], ["O", 0.7072, 0.2708, 0.5704], ["O", 0.5962, 0.6276, 0.3269], ["O", 0.0835, 0.3515, 0.7148], ["O", 0.9116, 0.6419, 0.9621], ["O", 0.0239, 0.061, 0.4258], ["B", 0.0071, 0.1436, 0.9112], ["B", 0.0084, 0.0505, 0.5396], ["O", 0.0765, 0.7742, 0.5234], ["B", 0.4498, 0.5619, 0.0677], ["B", 0.0177, 0.7838, 0.7996], ["O", 0.239, 0.5789, 0.2976], ["B", 0.6679, 0.0538, 0.4081], ["O", 0.7424, 0.1195, 0.213], ["O", 0.9039, 0.8188, 0.8017], ["O", 0.7702, 0.462, 0.2067], ["B", 0.1406, 0.6726, 0.5175], ["O", 0.4713, 0.1236, 0.003], ["O", 0.467, 0.2832, 0.1015], ["Hf", 0.1168, 0.4382, 0.0536], ["B", 0.447, 0.7894, 0.7452], ["B", 0.6351, 0.605, 0.016], ["O", 0.0668, 0.3551, 0.2142], ["O", 0.7129, 0.976, 0.3315], ["B", 0.8194, 0.2188, 0.875], ["O", 0.8492, 0.6603, 0.7328], ["O", 0.6209, 0.9746, 0.9624]]}, "notes_on_the_results": {"known_limit": "Against 12 measured cases on GaN and SiC, ten of this method's conduction edges were within about 0.8 eV, as often high as low. MgO's was about 3 eV too low, and that of an oxide of Al and Ti 1.5 eV too high. So a change in the barrier for electrons between insulators was no better than predicting none. "}, "run_times": ["r²SCAN and HSE06 on the channel's crystal in our DFT code (4 atoms): 11 s on 16 vCPUs (Intel Xeon).", "melt, quench and vibrations of the glass with PET-MAD, 6 runs (125 atoms): 3,006 to 3,530 s each on 4 vCPUs (AMD EPYC, Intel Xeon).", "r²SCAN relaxation of the glass in our DFT code, 6 runs (125 atoms): 363 to 659 s each on 16 vCPUs (AMD EPYC).", "levels of the glass in our DFT code, once with HSE06 and twice with dielectric-dependent PBE0, 6 runs (125 atoms): 236 to 703 s each on 16 vCPUs (AMD EPYC, Intel Xeon).", "melt and quench of the insulator on the channel with PET-MAD, 10 runs (307 atoms): 1,235 to 3,859 s each on 16 vCPUs (AMD EPYC).", "r²SCAN relaxation of the stack in our DFT code, 10 runs (397 atoms): 432 to 1,212 s each on 16 vCPUs (AMD EPYC, Intel Xeon)."]}